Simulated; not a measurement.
{"formula": "MnPd2Cu", "space_group": "P4/mmm", "property": "optical response and colour of a metal", "method": {"name": "r²SCAN", "program": "dft", "known_error": "In our tests on 21 metals, its reflectance near 633 nm missed the measured one by 4 percentage points in the median, but by 19 to 28 in copper, TiN and AuAl₂, and in an earlier test by 38 in VN."}, "notes": ["The spectrum is that of independent particles, without local fields or spin–orbit coupling. The free electrons' damping isn't calculated, but taken as 0.1 eV. The transitions between bands are smeared by 0.1 eV, and their lifetimes, which would smooth peaks and dips, are left out.", "A reflectance is a flat surface's at normal incidence, and the colour is that of its mirror reflection in daylight. They and ε are means over polarisations. The film is free-standing and has that mean ε, and the sunlight is AM1.5G. The sphere is far smaller than the wavelength, and a value for a range is a mean over photon energy.", "r²SCAN puts the filled d bands of Cu too high, so any transitions from them begin too low, in a true metal by some tenths of an eV. These are the figures of the magnetic order that is given, and can change much with that order. The plasma energy and colour can be far off if the moments are false.", "The lowest plasmon is taken as the first energy at which ε₁ rises through zero with an ε₂ under 2, or under 5 if that zero is sharp.", "The remaining notes are on the crystal's structure and ground state.", "r²SCAN can give a metal moments that are too large, or that the real one lacks, and can choose the wrong order."], "structure": {"cell": {"a": 4.002, "c": 3.5}, "sites": [["Mn", "1a", 0, 0, 0], ["Pd", "2e", 0, 0.5, 0.5], ["Cu", "1c", 0.5, 0.5, 0]], "relaxed_in": "r²SCAN", "starting_structure": "a calculated one from the Open Quantum Materials Database"}, "values": {"unscreened_plasma_energy_of_free_electrons_eV": 5.84, "polarisation_of_plasmon_and_onset": "none, as they are those of the mean ε", "lowest_plasmon_eV": null, "interband_onset_eV": null, "reflectance_percent": {"450 nm": 62, "550 nm": 61, "633 nm": 59, "650 nm": 58}, "permittivity_at_633_nm": {"ε1": 1.3, "ε2": 29}, "interband_ε2": {"0.5 eV": 5.6, "0.75 eV": 6.0, "1 eV": 10, "1.25 eV": 16, "1.5 eV": 24, "2 eV": 29, "3 eV": 12, "5 eV": 5.8}, "colour_CIELAB": {"L*": 82, "a*": 0, "b*": -1, "C*": 1}, "sunlight_absorbed_by_an_opaque_piece_percent": 40, "daylight_through_a_10_nm_film_percent": 17, "width_of_hyperbolic_range_eV": 0.0, "absorption_of_a_small_sphere_in_water_um2_per_um3": {"400 to 700 nm": 13, "700 to 1350 nm": 5.8}, "mean_interband_ε2_from_800_to_2500_nm": 12}, "ground_state": {"method": "r²SCAN", "program": "dft", "energy_above_hull_meV_per_atom": 0, "magnetic_order": "ferromagnetic"}, "notes_on_the_results": {"notes": ["The free electrons' plasma energy is 5.84 eV (5.8 across c and 5.9 along c). The mean ε₁ first rises through zero at 1.10 eV, but with an ε₂ of 15 that is too damped to count as a plasmon. The mean ε has no plasmon up to 24 eV.", "Up to 8 eV, the mean ε₂ of the transitions between bands has a local peak of 29 at 1.8 eV. It is already over 1 at 0.3 eV, the lowest energy that is looked at, so no onset is given.", "Between 0.5 and 5 eV, a small sphere of it in water absorbs with its most prominent peak at 1.04 eV, where its cross-section for each volume is 7.9 μm² per μm³ and ε is −2.5 + 14i for the polarisation that absorbs most. By 5 eV that cross-section has risen further, to 86. The sphere's plasmon needs ε₁ near −3.5 and a small ε₂."]}, "run_times": {"this_property": ["r²SCAN single point with independent-particle optics (4 atoms, 3,744 k-points, 1,872-point k-mesh for the optics, 72 bands, k·p interpolation between the k-points, spin-polarised): 2.6 min on 4 vCPUs (AMD EPYC)."]}}